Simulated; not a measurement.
{"fragment": "Ti(N(CH3)2)Cp", "formula": "TiC7H11N", "abbreviations": {"Cp": "cyclopentadienyl, C5H5"}, "face": "C54-TiSi₂(131)", "about": "Part of a network of reactions for the thermal atomic layer deposition of TiSi2 on itself. The slab was cut from the crystal at rev-vdW-DF2's lattice (a = 4.805, b = 8.267, c = 8.541 Å), and is 7.5 Å thick, with its lowest 50% of atoms held and Si and Ti outermost. In rev-vdW-DF2 its surface energy is 10% above that of the lowest face that was tried, (111), at chemical potentials midway between those of the film's equilibria with its two neighbouring solids. In rev-vdW-DF2's tests of this slab with Cl, CO and an adatom, a finer k-mesh than the energies' moved an energy of adsorption by up to 0.01 eV (0.8%), a wider cell (where the site was the same) by 0.008 eV (0.5%), and more held layers by 0.01 eV (0.7%), where the percentages are of those energies' mean size. By rev-vdW-DF2's static energies this ending would take up more Si even at the film's Si-poor limit, so a lone fragment here binds to a face that would probably be partly covered. The film is taken to be this form of the crystal, though it may grow in another, or be amorphous.", "method": "Plane-wave PAW DFT. rev-vdW-DF2 made the structures and vibrations, from starts that learned potentials proposed, and r²SCAN+rVV10, optB88-vdW and RPBE are single points on those structures. optB88-vdW is close kin to rev-vdW-DF2, so their agreement shows little, and RPBE has no dispersion, so it binds large fragments too weakly. A star marks what is adsorbed. Each fragment is alone in its cell on a clean face, where a film that grows is crowded and rough. Energies are electronic, with no zero-point energy unless they say so. The slab is Ti24Si48, with its lowest 36 atoms held, in a cell of 1.11 nm² by 25 Å, with a dipole correction. Its k-mesh is 2×2 shifted for structures and 3×3 shifted for energies, which are extrapolated from a Gaussian smearing of 0.2 eV. Each energy had a search for lower electronic states. rev-vdW-DF2's also tested for a magnet, and the other methods have spin only where it found one. Free molecules and solids were relaxed in rev-vdW-DF2 too, in cells and meshes of their own, and each method has one cutoff for them and the slab. Atoms count as bonded within 1.22 times the sum of their covalent radii plus 0.1 Å, and hollows of different stacking aren't told apart. Wavenumbers are with the slab held still, so by the reduced mass the stretch of a bond to one of its atoms is too low, by up to about half where that atom is much the lighter.", "search": "The learned potential PET-MAD relaxed 112 starts, which were made by docking it at random sites. It then tried 96 changes to the lowest. Another learned potential relaxed 144 more starts. DFT relaxed 2 of the proposed structures.", "known_errors": ["Against 9 binding energies of H, O and small molecules on Ru, Rh and Ir, derived from measurements, the mean absolute error was 0.33 eV (29% of the mean size) in rev-vdW-DF2, 0.49 (43%) in r²SCAN+rVV10, 0.33 (29%) in optB88-vdW and 0.29 (25%) in RPBE. In rev-vdW-DF2, all of them were too strong. RPBE's error is mostly that of NH₃ and two alkanes, which it binds too weakly or not at all. In rev-vdW-DF2, 7 differences between them of over 0.2 eV (0.61 on average) were 25% off, and 100% had the right sign. So rev-vdW-DF2 missed our pass mark (0.2 eV and 25%, with differences under 50% off and 85% right in sign). Trends between faces are barely tested. No measured case had a halogen, a precursor or a large ligand, or was on Mo or a compound.", "In all 26 whole reactions that were checked against tabulated enthalpies (of metal halides, carbonyls and RuO₄), all four methods put the way from the gaseous precursor to the film too far uphill, by a mean 1.6 to 1.9 eV a molecule (47% to 57% of the mean size). Their spread doesn't show this error, and how it's shared among the steps is unknown.", "A random 75 early fragments were searched again, about three times as hard and from another seed. In rev-vdW-DF2 that found a state over 0.1 eV lower (3% of a mean formation energy) in 6 of them, by at most 0.8 eV. The larger ones among them had had about 50 to 65 starts on PET-MAD, where later ones have 112."], "first_starts_that_became_something_else_on_PET-MAD": {"TiH(cyclo[CCHCHCHCH])(N(CH3)2)*": 3, "TiH2(cyclo[CCCHCHCH])(N(CH3)2)*": 1}, "formation_energy_eV": {"reaction": "Ti(solid) + 7 CH4(g) + NH3(g) → Ti(N(CH3)2)(Cp)* + 10 H2(g)", "rev-vdW-DF2": 3.24, "r²SCAN+rVV10": 3.92, "optB88-vdW": 3.08, "RPBE": 5.9, "range": "2.82 eV, 70% of their mean size (0.84 eV without RPBE)", "signs": "agree"}, "in_rev-vdW-DF2": {"bonded": "Ti to 3 Si and 2 Ti; N to 1 Ti; C to 1 Ti", "bonds_to_the_slab_Å": {"Ti1–Si(s)": [2.57, 2.61, 2.84], "Ti1–Ti(s)": [2.94, 3.05], "N6–Ti(s)": [2.1], "C19–Ti(s)": [2.54]}, "own_bonds_Å": {"Ti1–N6": 2.16, "C2–N6": 1.48, "N6–C7": 1.48, "Ti1–C11": 2.37, "Ti1–C13": 2.4, "C11–C13": 1.41, "Ti1–C15": 2.4, "C13–C15": 1.43, "Ti1–C17": 2.38, "C15–C17": 1.41, "Ti1–C19": 2.33, "C11–C19": 1.43, "C17–C19": 1.44}, "bader_charge_e": 0.21, "bader_charges_e": {"Ti1": 1.41, "C2": 0.3, "N6": -1.17, "C7": 0.29, "C11": -0.14, "C13": -0.12, "C15": -0.14, "C17": -0.13, "C19": -0.29}, "work_function_eV": {"clean": 4.38, "with_it": 3.72}, "d_band_centre_of_the_bonded_atoms_when_clean_eV": 0.95, "largest_move_of_a_slab_atom_Å": 0.17, "wavenumbers_cm-1": "56 70 91 92 146 153 162 183 195 220 232 265 293 300 320 352 403 487 586 594 773 786 812 827 851 881 885 938 968 1008 1020 1041 1056 1064 1078 1111 1115 1189 1224 1325 1362 1381 1404 1405 1413 1419 1427 1432 1447 2795 2870 2882 2914 2927 2986 2998 3118 3124 3134 3150", "poses_and_their_eV_above_it_on_the_structures_mesh": [["Ti to 3 Si and 2 Ti; N to 1 Ti; C to 1 Ti", 0.0], ["Ti to 3 Si and 2 Ti; N to 1 Ti; C to 1 Ti; H to 1 Ti", 0.0]], "structure_Å": "Ti1 0.00 0.00 1.62; C2 2.84 -0.33 2.82; H3 2.56 -0.42 3.88; H4 3.90 -0.04 2.77; H5 2.74 -1.32 2.34; N6 1.99 0.67 2.13; C7 2.06 1.94 2.89; H8 1.74 1.79 3.94; H9 1.42 2.71 2.44; H10 3.10 2.32 2.92; C11 -0.28 -1.69 3.26; H12 0.42 -2.52 3.29; C13 -0.17 -0.47 3.96; H14 0.63 -0.20 4.65; C15 -1.28 0.35 3.62; H16 -1.47 1.36 3.98; C17 -2.09 -0.37 2.71; H18 -3.02 -0.02 2.27; C19 -1.45 -1.63 2.44; H20 -1.97 -2.52 2.01; Si(s) 0.82 -1.00 -0.60; Si(s) -1.87 0.24 -0.50; Si(s) -0.30 2.11 0.12; Ti(s) 2.32 0.96 0.08; Ti(s) -1.33 -2.20 -0.03"}, "run_times": ["a search for a fragment's poses with the learned potential PET-MAD (92 atoms): 796 s on 16 vCPUs (AMD EPYC).", "relaxations with a learned potential, and not DFT (92 atoms): 20 s on one shared H100.", "rev-vdW-DF2 relaxation of a slab, 3 runs (72 to 92 atoms): 31 to 339 s each on 16 vCPUs (AMD EPYC, Intel Xeon).", "rev-vdW-DF2 single point on a slab, with a search for lower electronic states, 3 runs (72 to 92 atoms): 14 to 344 s each on 16 vCPUs (AMD EPYC, Intel Xeon).", "r²SCAN+rVV10 single point on a slab, with a search for lower electronic states, 2 runs (72 to 92 atoms): 104 to 466 s each on 16 vCPUs (AMD EPYC, Intel Xeon).", "optB88-vdW single point on a slab, with a search for lower electronic states, 2 runs (72 to 92 atoms): 31 to 63 s each on 16 vCPUs (AMD EPYC, Intel Xeon).", "RPBE single point on a slab, with a search for lower electronic states, 2 runs (72 to 92 atoms): 40 to 60 s each on 16 vCPUs (AMD EPYC, Intel Xeon).", "rev-vdW-DF2 force constants of an adsorbate by finite differences in the DFT code, 4 runs (92 atoms): 520 to 1,772 s each on 16 vCPUs (AMD EPYC, Intel Xeon)."]}